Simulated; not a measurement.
{"series": "Core levels of the products of the adsorption of the hydrogen halides on bare monoclinic HfO₂(-111)", "what_changes": "the halogen", "about": "These values are gathered from the members' own records, and the series may have further members that aren't given here. A pair of members is compared in the methods that have both. The methods disagree on it if two put it in opposite orders, each by more than any stated margin, and it's otherwise too close to tell if one is within that margin. Signs are counted likewise. A percentage is null where the mean size is within the margin. Agreement between methods doesn't show that they're right.", "quantities": [{"quantity": "shift of the named atom's line from the free molecule's, in eV", "methods_and_checks": ["Plane-wave PAW DFT in VASP 6.6.1, as the difference of total energies with and without a core hole, corrected on a surface for the hole's periodic images. Each functional takes the same structure, which r²SCAN+rVV10 in our DFT code relaxed, mostly from a learned potential's proposal. Each element's binding energies are tied to one measured line, so the functionals' agreement on their size shows little, and it's their changes between members that test them. The runs have a frozen core, and on our test molecules r²SCAN's 2p shifts of Al, Si, P and S were on average 6 to 7% larger than all-electron PySCF's, by up to 0.6 eV, and some metals' were off by as large a share or more. A small shift whose initial- and final-state parts nearly cancel can be off by a larger one. A member with unlike atoms of an element gives the sort that its note names. Unless the quantity names an element, that atom can be of another element from one member to the next, as the one that binds comes first. Outside metals each face has its own zero, its vacuum level, so a change of binding energy between faces includes that of their potentials, and spectra wouldn't show it as it stands. Members can differ in their site and coverage, and their own records have the known errors."], "members": [{"member": "HF", "note": "1s of F, bonded to Hf of the surface; counted from free HF's F bonded to H; its sort is unchecked against measurements", "r²SCAN": -5.13, "HSE06": -5.22, "PBEsol": -5.08}, {"member": "HCl", "note": "2p3/2 of Cl, bonded to Hf of the surface; counted from free HCl's Cl bonded to H; its sort is unchecked against measurements", "r²SCAN": -3.98, "HSE06": -3.99, "PBEsol": -3.92}, {"member": "HBr", "note": "3d5/2 of Br, bonded to Hf of the surface; counted from free HBr's Br bonded to H; its sort is unchecked against measurements", "r²SCAN": -3.65, "HSE06": -3.65, "PBEsol": -3.58}, {"member": "HI", "note": "3d5/2 of I, bonded to Hf of the surface; counted from free HI's I bonded to H; its sort is unchecked against measurements", "r²SCAN": -3.42, "HSE06": -3.4, "PBEsol": -3.33}], "agreement": {"margin": 0.1, "all methods": {"on_each_member's_sign": {"agree": 4, "disagree": 0}, "on_each_pair's_order": {"agree": 6, "disagree": 0}}, "HSE06 against r²SCAN": {"on_each_member's_sign": {"agree": 4, "disagree": 0}, "on_each_pair's_order": {"agree": 6, "disagree": 0}, "mean_difference": -0.02, "mean_absolute_difference_as_percent_of_the_mean_size": 0.7, "mean_absolute_difference_in_changes_between_members_as_percent_of_their_mean_size": 6.2}, "PBEsol against r²SCAN": {"on_each_member's_sign": {"agree": 4, "disagree": 0}, "on_each_pair's_order": {"agree": 6, "disagree": 0}, "mean_difference": 0.0675, "mean_absolute_difference_as_percent_of_the_mean_size": 1.7, "mean_absolute_difference_in_changes_between_members_as_percent_of_their_mean_size": 2.4}}}, {"quantity": "shift from the substrate's own line, of a surface atom that the species has changed, in eV", "methods_and_checks": ["Plane-wave PAW DFT in VASP 6.6.1, as the difference of total energies with and without a core hole, corrected on a surface for the hole's periodic images. Each functional takes the same structure, which r²SCAN+rVV10 in our DFT code relaxed, mostly from a learned potential's proposal. Each element's binding energies are tied to one measured line, so the functionals' agreement on their size shows little, and it's their changes between members that test them. The runs have a frozen core, and on our test molecules r²SCAN's 2p shifts of Al, Si, P and S were on average 6 to 7% larger than all-electron PySCF's, by up to 0.6 eV, and some metals' were off by as large a share or more. A small shift whose initial- and final-state parts nearly cancel can be off by a larger one. A member with unlike atoms of an element gives the sort that its note names. Unless the quantity names an element, that atom can be of another element from one member to the next, as the one that binds comes first. Outside metals each face has its own zero, its vacuum level, so a change of binding energy between faces includes that of their potentials, and spectra wouldn't show it as it stands. Members can differ in their site and coverage, and their own records have the known errors."], "members": [{"member": "HF", "note": "4f7/2 of surface Hf bonded to 6 O, and to F of the species; its sort is unchecked against measurements", "r²SCAN": -0.04, "HSE06": -0.03, "PBEsol": -0.04}, {"member": "HCl", "note": "4f7/2 of surface Hf bonded to 6 O, and to Cl of the species; its sort is unchecked against measurements", "r²SCAN": 0.11, "HSE06": 0.12, "PBEsol": 0.1}, {"member": "HBr", "note": "4f7/2 of surface Hf bonded to 6 O, and to Br of the species; its sort is unchecked against measurements", "r²SCAN": 0.08, "HSE06": 0.09, "PBEsol": 0.07}, {"member": "HI", "note": "4f7/2 of surface Hf bonded to 6 O, and to I of the species; its sort is unchecked against measurements", "r²SCAN": 0.01, "HSE06": 0.02, "PBEsol": 0.01}], "agreement": {"margin": 0.1, "all methods": {"on_each_member's_sign": {"agree": 0, "disagree": 0, "too_close_to_tell": 4}, "on_each_pair's_order": {"agree": 2, "disagree": 0, "too_close_to_tell": 4}}, "HSE06 against r²SCAN": {"on_each_member's_sign": {"agree": 1, "disagree": 0, "too_close_to_tell": 3}, "on_each_pair's_order": {"agree": 2, "disagree": 0, "too_close_to_tell": 4}, "mean_difference": 0.01, "mean_absolute_difference_as_percent_of_the_mean_size": null, "mean_absolute_difference_in_changes_between_members_as_percent_of_their_mean_size": null}, "PBEsol against r²SCAN": {"on_each_member's_sign": {"agree": 0, "disagree": 0, "too_close_to_tell": 4}, "on_each_pair's_order": {"agree": 2, "disagree": 0, "too_close_to_tell": 4}, "mean_difference": -0.005, "mean_absolute_difference_as_percent_of_the_mean_size": null, "mean_absolute_difference_in_changes_between_members_as_percent_of_their_mean_size": null}}}]}